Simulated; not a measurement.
{"formula": "SrMgAu2Ge2", "space_group": "P-3m1", "property": "orbital make-up of the electronic states", "method": {"name": "r²SCAN, with Löwdin's projections of the states", "program": "our DFT code", "known_error": "In our tests on 61 crystals, our DFT code and VASP agreed within 0.05 eV on a centre and 1 point on a share nine times in ten, but another choice of orbitals often changes a share by 10 to 60% of itself, and typically moves a centre by 0.1 eV, or by 0.3 for an early metal's d and 0.7 for a metal's p."}, "notes": ["Our DFT code projects the states on free atoms' orbitals, made orthogonal by Löwdin's method, and our own script averages over energy, so counts and shares are approximate.", "A shell's centre is the mean energy of the middle 80% of its filled states, over all its element's atoms, and its marks are the means around their 10% and 90% points. Its count includes its share of the bonds, so a formally empty shell has one too.", "Energies are from the Fermi level, and states are counted down to −12 eV, or −17 for Ge 4s and Ge 4p. A shell may have gaps between its marks, so its centre is a mean and needn't be a level. Weight in a distant band can pull a mark far out, and the centre too.", "Densities of states are of both spins, and are converged to about 5%, except beside narrow peaks and in dips. Those at the Fermi level are averaged over about 0.1 eV, so beside a steep edge they take in its tail.", "The rest of the states lies in shells that aren't named, such as most elements' outer s, or in no orbital, as between the atoms. Most metals' empty p shells aren't projected on, so their neighbours' counts and shares take in part of that weight.", "The empty d shell of Sr is projected on for the shares, and not for the counts.", "The d shell of Sr is wide enough to take in part of the neighbours' states, so its weight at the Fermi level can be too high.", "These states are calculated without spin–orbit coupling, which would split Au 5d."], "values": {"filled_shells": {"Au 5d": {"electrons_per_atom": 9.7, "centre_eV": -5.31, "lower_mark_eV": -6.4, "upper_mark_eV": -3.9}, "Ge 4s": {"electrons_per_atom": 1.7, "centre_eV": -8.76, "lower_mark_eV": -10.5, "upper_mark_eV": -3.1}, "Ge 4p": {"electrons_per_atom": 3.6, "centre_eV": -3.04, "lower_mark_eV": -6.4, "upper_mark_eV": -0.5}}, "states_at_the_fermi_level_per_eV_per_atom": 0.35, "mean_states_per_eV_per_atom_in_ranges_from_the_fermi_level": {"−1.5 to 0 eV": 0.37, "−0.3 to 0 eV": 0.34, "0 to 0.3 eV": 0.35, "0 to 1.5 eV": 0.27}, "shares_at_the_fermi_level_percent": {"Ge 4p": 54, "Sr 4d": 22, "Au 5d": 11, "Ge 4s": 2, "the rest": 11}, "states_at_the_fermi_level_per_eV_per_atom_of_its_element": {"Sr 4d": 0.46, "Au 5d": 0.11, "Ge 4s": 0.025, "Ge 4p": 0.56}}, "structure": {"cell": {"a": 4.438, "c": 7.445}, "sites": [["Sr", "1a", 0, 0, 0], ["Mg", "1b", 0, 0, 0.5], ["Au", "2d", "1/3", "2/3", 0.318], ["Ge", "2d", "1/3", "2/3", 0.7214]], "relaxed_in": "r²SCAN", "starting_structure": "a calculated one from the Alexandria database"}, "ground_state": {"method": "r²SCAN", "program": "our DFT code", "energy_above_hull_meV_per_atom": 39, "magnetic_order": "none"}, "notes_on_the_results": {"notes": ["Within 1.5 eV of the Fermi level the density of states, per eV and atom and averaged over about 0.1 eV, is highest (0.44) at −1.45 eV. It stays above half of that from −2.58 to +0.83 eV, which reaches beyond those 1.5 eV. Within 1.5 eV of the Fermi level it is lowest (0.082) at +1.10 eV."]}, "run_times": {"this_property": ["Our DFT code, r²SCAN single point with density of states, 2 runs (6 atoms, 405 k-points, 2,601-point k-mesh for the density of states): 11 to 12 s each on 16 vCPUs (AMD EPYC).", "Of these, the runs added for the analysis of the shells (methods run: r²SCAN) used 3.2 vCPU-minutes.", "Of these, the runs added for the analysis of the Fermi level (methods run: r²SCAN) used 2.9 vCPU-minutes.", "A calculation may also rest on runs that weren't added for it."]}}